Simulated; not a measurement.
{"material": "AlN with Sc on 25% of the cation sites, as a (0001) film at 0% biaxial strain", "wanted": "its permittivity, stiffness and piezoelectric constants", "series": ["AlN with n Sc on cation sites, in a cell of 48 formula units, as a film at 0% strain: the number n changes", "AlN with 12 Sc on cation sites, in a cell of 48 formula units, as a film: the strain changes"], "method": "Plane-wave PAW DFT in our DFT code, at 0 K, in a neutral periodic cell of 48 formula units, Al36Sc12N48, with a smooth cutoff centred at 570 eV (510 in HSE06). Structures were searched with the learned potential PET-MAD, and relaxed on the forces of r²SCAN+rVV10. The cations are in one fixed quasi-random arrangement. The film is a bulk cell with no surfaces, whose plane is held at this strain from the same composition's stress-free wurtzite phase (positive is tensile). Its height is free. Values in r²SCAN, PBEsol and LDA are each relaxed again in that functional, on its own lattice. Gaps are between the last filled and the first empty level on four k-points that include Γ, after a search for lower electronic states, and HSE06's are on the r²SCAN+rVV10 structures. Optical permittivities and Born charges are by perturbation theory, on k-points that our DFT code refines. The ions' harmonic response, the stiffness and the Berry phases are by finite differences on the k-point (¼, ¼, ¼).", "definitions": "Permittivities are relative and at fixed strain, stiffnesses are at fixed field, and piezoelectric constants are the proper ones. All are those of one domain, with no part from moving walls, hopping defects or a change of phase. Axis 3 is c, from a cation to the anion that it bonds along c, and the tensors are averaged about it. d33f = e33/C33 and e31f = e31 − e33·C13/C33 are a clamped film's, kt² = e33²/(e33² + ε₀·ε33·C33), and the sound speed is the longitudinal one at open circuit. Stiffnesses are the slopes of the stress in the strained state, and C13 is that of σ3. The effective polar frequency is that at which one vibration with all the Born charges' strength would give the ions' part of the permittivity. The shifts are means along axis 3, for a field or a strain along it, and linearity is tested only there. Coordinations are Hoppe's effective ones.", "known_errors": ["Mean errors of r²SCAN+rVV10 against measurements at room temperature, with marks that were set beforehand: undoped wurtzites' stiffness, 5% on 15 values (mark 10%); undoped wurtzites' piezoelectric constants, 17% on 6 values (mark 20%); undoped wurtzites' static permittivity, 8% on 5 values (mark 15%); AlScN's stiffness, 5% on 14 values (mark 10%) and 8% on 6 changes with doping (mark 50%); AlScN's piezoelectric constants e, 10% on 11 values (mark 20%) and 22% on 2 changes with doping (mark 50%); AlScN's piezoelectric constants d, 13% on 7 values (mark 30%); d33 in wurtzite alloys other than AlScN, 57% on 4 values (mark 30%), which misses; their gain in d33, 37% on 6 changes with doping (mark 50%); AlN alloys' coupling, 36% on 7 values (mark 30%) and 65% on 2 changes with doping (mark 50%), which misses; AlN alloys' sound speed, 6% on 5 values (mark 7%) and 20% on 3 changes with doping (mark 50%); AlN alloys' static permittivity, 19% on 8 values (mark 20%); wurtzites' optical permittivity, 12% on 11 values (mark 10%) and 37% on 5 changes with doping (mark 50%), which misses.", "For AlN and its alloys alone, the sizes were off by these amounts: static permittivity −35 to +15% (9 values); constants e −13 to +24% (14 values); constants d −22 to +28% (9 values); coupling −4 to +94% (7 values); stiffness −16 to +14% (19 values); optical permittivity −6 to −3% (3 values).", "Most alloys' measured values are films' or resonators', and laboratories differ by up to about half, so that error may not all be the method's. Strained films, GaN's piezoelectric constants and hosts other than AlN, GaN and ZnO weren't checked against measurements.", "Against denser k-meshes, in three alloys, the semilocal permittivities, stiffnesses and e33 moved by 0.2% at most, and the shears' e by under 2%.", "In 8 polar cells VASP, along our DFT code's patterns of shifts, differed on average by 12.6% in the ions' part of ε33, 1.2% in e33 and 0.3% in C33.", "In 12 nitride alloys, the standard deviation between two or three quasi-random arrangements was 0 to 8% in e33, 1 to 12% in d33f and 0 to 5% in ε33."], "phases": {"wurtzite": {"static_permittivity_33": {"r²SCAN+rVV10": 11.97, "r²SCAN": 11.98, "PBEsol": 12.8, "LDA": 12.58}, "static_permittivity_11": {"r²SCAN+rVV10": 9.03, "r²SCAN": 9.07, "PBEsol": 9.58, "LDA": 9.39}, "optical_permittivity_33": {"r²SCAN+rVV10": 5.01, "r²SCAN": 4.99, "PBEsol": 5.48, "LDA": 5.41}, "optical_permittivity_11": {"r²SCAN+rVV10": 4.79, "r²SCAN": 4.77, "PBEsol": 5.2, "LDA": 5.14}, "e33_C_per_m2": {"r²SCAN+rVV10": 2.25, "r²SCAN": 2.17, "PBEsol": 2.37, "LDA": 2.5}, "e31_C_per_m2": {"r²SCAN+rVV10": -0.72, "r²SCAN": -0.69, "PBEsol": -0.75, "LDA": -0.79}, "e15_C_per_m2": {"r²SCAN+rVV10": -0.26, "r²SCAN": -0.25, "PBEsol": -0.28, "LDA": -0.29}, "d33f_pm_per_V": {"r²SCAN+rVV10": 9.06, "r²SCAN": 8.67, "PBEsol": 10.56, "LDA": 10.86}, "e31f_C_per_m2": {"r²SCAN+rVV10": -1.9, "r²SCAN": -1.79, "PBEsol": -2.1, "LDA": -2.27}, "thickness_coupling_kt2_percent": {"r²SCAN+rVV10": 16.1, "r²SCAN": 15.1, "PBEsol": 18.1, "LDA": 19.6}, "C33_GPa": {"r²SCAN+rVV10": 248, "r²SCAN": 251, "PBEsol": 224, "LDA": 230}, "C11_GPa": {"r²SCAN+rVV10": 333, "r²SCAN": 332, "PBEsol": 313, "LDA": 328}, "C12_GPa": {"r²SCAN+rVV10": 150, "r²SCAN": 146, "PBEsol": 146, "LDA": 156}, "C13_GPa": {"r²SCAN+rVV10": 130, "r²SCAN": 127, "PBEsol": 128, "LDA": 136}, "C44_GPa": {"r²SCAN+rVV10": 107, "r²SCAN": 107, "PBEsol": 99, "LDA": 104}, "sound_speed_along_c_km_per_s": {"r²SCAN+rVV10": 9.38, "r²SCAN": 9.38, "PBEsol": 9.02, "LDA": 9.11}, "gap_eV": {"r²SCAN+rVV10": 3.93, "r²SCAN": 3.97, "PBEsol": 3.43, "LDA": 3.4, "HSE06": 4.81}, "lattice_constants_A": {"r²SCAN+rVV10": [3.22, 4.997], "r²SCAN": [3.223, 5.01], "PBEsol": [3.226, 4.989], "LDA": [3.203, 4.94]}, "what_explains_them_in_r²SCAN+rVV10": {"c_over_a": 1.552, "mean_u": 0.391, "least_and_most_buckling_of_a_column_A": [0.34, 0.62], "volume_per_cation_site_A3": 22.44, "density_g_per_cm3": 3.366, "by_element": {"Al": {"coordination": 4.0, "bond_A": 1.901, "bader_charge_e": 2.5, "born_charge_11_33_e": [2.61, 2.73], "shift_against_N_pm_per_MV_per_cm": 0.25, "shift_against_N_pm_per_percent_of_strain": 0.98}, "Sc": {"coordination": 4.0, "bond_A": 2.072, "bader_charge_e": 1.88, "born_charge_11_33_e": [2.98, 3.24], "shift_against_N_pm_per_MV_per_cm": 0.43, "shift_against_N_pm_per_percent_of_strain": 2.33}, "N": {"coordination": 3.8, "bond_A": 1.93, "bader_charge_e": -2.34, "born_charge_11_33_e": [-2.7, -2.86]}}, "mean_stress_in_the_plane_GPa": 0.0, "effective_polar_frequency_11_33_per_cm": [628, 519], "ions'_part_of_the_permittivity_33": {"linear": 6.96, "between fields of ±1 MV/cm": 6.95}, "with_the_ions_clamped": {"e33_C_per_m2": -0.5, "C33_GPa": 389}, "ions'_part_of_e33_C_per_m2": {"linear": 2.75, "between strains of ±0.5%": 2.75}}}}, "changes": {"from": "AlN with Sc on 25% of the cation sites, stress-free", "the wurtzite phase's static permittivity along c": {"r²SCAN+rVV10": 0.0, "r²SCAN": 0.0, "PBEsol": 0.0, "LDA": 0.0, "methods_agree_on_the_sign": "too close to tell"}, "the wurtzite phase's e33, in C/m²": {"r²SCAN+rVV10": 0.0, "r²SCAN": 0.0, "PBEsol": 0.01, "LDA": 0.01, "methods_agree_on_the_sign": "too close to tell"}, "the wurtzite phase's d33 with its plane clamped, in pm/V": {"r²SCAN+rVV10": 0.0, "r²SCAN": 0.01, "PBEsol": 0.01, "LDA": 0.02, "methods_agree_on_the_sign": "too close to tell"}, "the wurtzite phase's thickness coupling kt², in %": {"r²SCAN+rVV10": 0.0, "r²SCAN": 0.1, "PBEsol": 0.1, "LDA": 0.1, "methods_agree_on_the_sign": "too close to tell"}, "the wurtzite phase's C33, in GPa": {"r²SCAN+rVV10": 0, "r²SCAN": 0, "PBEsol": 0, "LDA": 0, "methods_agree_on_the_sign": "too close to tell"}}, "r²SCAN+rVV10_structure_of_the_wurtzite_phase": {"cell_A": [[9.661, 0.0, 0.0], [0.0, 11.155, 0.0], [0.0, 0.0, 9.995]], "fractional_positions": {"Al": "0.9986 0.0043 0.0007; 0.1606 0.2519 0.0023; 0.9985 0.1634 0.2516; 0.1612 0.4128 0.2486; 0.9933 0.0017 0.5027; 0.1530 0.2537 0.5011; 0.9943 0.1687 0.7521; 0.1571 0.4160 0.7533; 0.9996 0.4995 0.9990; 0.0019 0.6703 0.2542; 0.1563 0.9195 0.2574; 0.9945 0.4988 0.5042; 0.1558 0.7528 0.5058; 0.9906 0.6642 0.7482; 0.1584 0.9197 0.7475; 0.3293 0.1733 0.2619; 0.5040 0.4093 0.2579; 0.5094 0.2481 0.4992; 0.3327 0.4956 0.0072; 0.5028 0.7483 0.9976; 0.5073 0.9210 0.2579; 0.5106 0.7510 0.5056; 0.5049 0.9132 0.7461; 0.8364 0.2483 0.0002; 0.6702 0.1610 0.2578; 0.6748 0.9977 0.5047; 0.8342 0.2497 0.5040; 0.6757 0.1645 0.7471; 0.8376 0.4164 0.7537; 0.6668 0.5018 0.9978; 0.8378 0.7488 0.0000; 0.8380 0.9188 0.2536; 0.6769 0.5019 0.5058; 0.8343 0.7506 0.5026; 0.6771 0.6705 0.7540; 0.8401 0.9150 0.7492", "Sc": "0.1557 0.7509 0.9914; 0.3307 0.0000 0.0056; 0.5032 0.2535 0.0018; 0.3325 0.9952 0.4838; 0.3274 0.1654 0.7355; 0.5049 0.4180 0.7396; 0.3318 0.6720 0.2438; 0.3274 0.4960 0.4857; 0.3326 0.6685 0.7419; 0.6733 0.9954 0.9926; 0.8363 0.4134 0.2435; 0.6693 0.6700 0.2425", "N": "0.9995 0.0028 0.1924; 0.1620 0.2480 0.1947; 0.9956 0.1643 0.4422; 0.1442 0.4111 0.4360; 0.9971 0.0058 0.6921; 0.1457 0.2573 0.6896; 0.9986 0.1686 0.9433; 0.1645 0.4168 0.9462; 0.0131 0.5102 0.1875; 0.1549 0.7609 0.1985; 0.9971 0.6636 0.4461; 0.1452 0.9119 0.4450; 0.9979 0.5006 0.6950; 0.1472 0.7558 0.6987; 0.9835 0.6555 0.9354; 0.1548 0.9270 0.9357; 0.3314 0.0033 0.2261; 0.5019 0.2438 0.2126; 0.3291 0.1843 0.4550; 0.5189 0.4128 0.4508; 0.3327 0.9826 0.6942; 0.5154 0.2402 0.6886; 0.3219 0.1746 0.9443; 0.4998 0.4292 0.9458; 0.3343 0.4834 0.2053; 0.5005 0.7677 0.1853; 0.3327 0.6837 0.4599; 0.5203 0.9106 0.4456; 0.3168 0.4916 0.6901; 0.5188 0.7515 0.6936; 0.3405 0.6592 0.9587; 0.4984 0.9054 0.9337; 0.6703 0.9994 0.2023; 0.8329 0.2349 0.1901; 0.6726 0.1623 0.4481; 0.8337 0.4145 0.4518; 0.6732 0.9981 0.6983; 0.8342 0.2521 0.6941; 0.6797 0.1713 0.9347; 0.8341 0.4146 0.9498; 0.6546 0.4929 0.1863; 0.8484 0.7583 0.1900; 0.6711 0.6648 0.4502; 0.8351 0.9151 0.4451; 0.6856 0.5095 0.6961; 0.8351 0.7531 0.6921; 0.6710 0.6682 0.9495; 0.8508 0.9081 0.9382"}}, "run_times": ["one phase's search with PET-MAD, and its r²SCAN+rVV10 relaxations in our DFT code (96 atoms): 156 s on 4 vCPUs (AMD EPYC).", "one phase's search with PET-MAD, and its r²SCAN+rVV10 relaxations in our DFT code (96 atoms): 131 s on 8 vCPUs (AMD EPYC).", "one phase's r²SCAN+rVV10 relaxations in our DFT code as a clamped film, with starts and steps from PET-MAD (96 atoms): 70 s on 16 vCPUs (AMD EPYC).", "r²SCAN+rVV10 relaxations and responses to fields and strains, for 1 phase, in our DFT code (96 atoms): 822 s on 8 vCPUs (AMD EPYC).", "the phases relaxed again in r²SCAN, in our DFT code, with steps from PET-MAD (96 atoms): 105 s on 4 vCPUs (AMD EPYC).", "r²SCAN relaxations and responses to fields and strains, for 1 phase, in our DFT code (96 atoms): 567 s on 8 vCPUs (AMD EPYC).", "the phases relaxed again in PBEsol, in our DFT code, with steps from PET-MAD (96 atoms): 52 s on 4 vCPUs (AMD EPYC).", "PBEsol relaxations and responses to fields and strains, for 1 phase, in our DFT code (96 atoms): 407 s on 8 vCPUs (AMD EPYC).", "the phases relaxed again in LDA, in our DFT code, with steps from PET-MAD (96 atoms): 88 s on 4 vCPUs (AMD EPYC).", "LDA relaxations and responses to fields and strains, for 1 phase, in our DFT code (96 atoms): 306 s on 8 vCPUs (AMD EPYC).", "HSE06 single points in our DFT code, with a search for lower electronic states (96 atoms): 12 s on one H200."]}